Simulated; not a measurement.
{"formula": "KFe(CO)3(CN)3", "space_group": "R-3", "property": "lattice thermal conductivity", "of": {"temperature_K": 600}, "method": {"name": "the phonons' Boltzmann equation with three-phonon, four-phonon and isotope scattering, and wave-like tunnelling between branches, on forces from r²SCAN+rVV10", "program": "The DFT code, phono3py 4.13 and FourPhonon 1.3, with our own scripts for the force constants", "known_error": "In our tests near 300 K, some in PBEsol, crystals that were too anharmonic for this method or had imaginary modes came out at 0.3 to 4 times the measured value."}, "notes": ["An element's sites are numbered in the order in which the structure lists them.", "Wavevectors q are in the reciprocal axes of the conventional cell.", "The remaining notes are on the crystal's structure and ground state.", "The gap in r²SCAN+rVV10 is typically 20 to 30% too narrow, by our tests."], "caution": "Some of these results are doubtful; see the notes after them.", "values": {"conductivity_W_per_m_K": null}, "structure": {"cell": {"a": 6.718, "c": 36.778}, "sites": [["K", "6c", 0, 0, 0.1674], ["Fe", "6c", 0, 0, 0.4011], ["C", "18f", 0.0044, 0.2278, 0.5671], ["C", "18f", 0.0118, 0.2384, 0.3768], ["O", "18f", 0.0229, 0.3957, 0.3633], ["N", "18f", 0.0043, 0.3647, 0.5479]], "relaxed_in": "r²SCAN+rVV10", "starting_structure": "a measured one from the Crystallography Open Database"}, "ground_state": {"method": "r²SCAN+rVV10", "program": "dft", "energy_above_hull_meV_per_atom": 385, "magnetic_order": "none"}, "notes_on_the_results": {"notes": ["The conductivity isn't settled, since at 600 K the calculated widths of its phonons are on average 90.1% of their frequencies, counting none as over 100%, and we trust this perturbation theory only up to 8%. Without four-phonon scattering, whose calculated rates are unsure once they are so high, the mean width would be 12.0%. The fitted force constants give no imaginary phonon.", "Much of the heat would pass by tunnelling between modes, which this method overestimates in a crystal of weakly bound layers, chains or molecules. The solution itself came to 3.94 W/(m K), as a mean over directions. That and the figures below may be far off, and count as no values. In our tests, crystals that were too anharmonic mostly came out at 0.4 to 0.9 times their measured conductivities, but CuI at 4 times. The force constants were fitted to the forces in 50 randomly displaced supercells, with Born charges found by perturbation theory with r²SCAN.", "By direction, the solution came to 4.25 W/(m K) in the plane of a and b, and 3.32 along c. The lowest isn't settled, since much of it is tunnelling between modes, which this method overestimates across weakly bound layers or chains.", "The heat capacity is 2.01 MJ/(m³ K). In displacements as large as classical thermal motion's, the cubic forces are 22% of the harmonic ones. The strongest bonds set that figure, which says little of a loosely held atom. Over all the modes, most of which carry little heat, the phonons' widths are on average 90.1% of their frequencies, and would be 12.0% without four-phonon scattering. Four-phonon collisions make 87% of the scattering of those that carry the heat.", "Half of the heat is carried by phonons below 25 cm⁻¹, and nine tenths below 112, in a spectrum that reaches 2224 and whose widest gap runs from 679 to 2077. Half is carried by free paths of over 0.25 nm, in modes that hold 0.41% of the heat capacity. Half is carried by phonons that are faster than 1.7 km/s, and half by those that live longer than 0.14 ps. These medians follow whichever modes still carry the heat, so more scattering can raise them.", "By frequency, in steps of 20 cm⁻¹ from zero, the shares of the heat are 36, 44, 6, 2, 1, 1, 0, 1 and 4%, with 5% above 180. By branch, counted from the lowest at each wavevector, the first 6 carry 25, 21, 32, 3, 2 and 1%, and the other 78 together 16%.", "These are the 8 modes with the largest shares of the heat on this mesh of 225 wavevectors, each with its number of equivalent wavevectors, its frequency, speed and lifetime, and their joint share: branch 3 at q = (0, 0, 1/3), ×2, 11 cm⁻¹, 3.5 km/s, 2.0 ps, 8.7%; branch 3 at q = (1/5, 0, 1/3), ×6, 33 cm⁻¹, 2.5 km/s, 0.15 ps, 5.1%; branch 3 at q = (1/5, 0, 0), ×6, 27 cm⁻¹, 2.3 km/s, 0.15 ps, 4.7%; branch 2 at q = (0, 0, 1/3), ×2, 7 cm⁻¹, 2.3 km/s, 2.4 ps, 4.3%; branch 1 at q = (0, 0, 1/3), ×2, 7 cm⁻¹, 2.3 km/s, 2.4 ps, 4.3%; branch 3 at q = (0, 1/5, 1/3), ×6, 32 cm⁻¹, 2.7 km/s, 0.09 ps, 3.7%; branch 1 at q = (0, 1/5, 1/3), ×6, 16 cm⁻¹, 1.7 km/s, 0.22 ps, 3.5%; branch 3 at q = (0, 0, 2/3), ×2, 21 cm⁻¹, 3.5 km/s, 0.57 ps, 3.3%. The modes nearest Γ also stand for the longer waves that the mesh misses, so their shares, and those of the lowest frequencies, depend on the mesh. The four-phonon rates are sampled at random, so the lifetime and share of a mode that is scattered mostly that way can be far off.", "It would be 3% higher without four-phonon scattering, the same with one isotope of each element, and the same by relaxation times. Tunnelling between modes gives 100% of it, or 3.9 W/(m K), which is left out of the shares of the heat above. In grains of 100 nm, whose walls scatter every phonon, it is 3.94 W/(m K), or 100% as much. That includes 3.9 W/(m K) of tunnelling, which was calculated again with the walls' scattering added to the modes' widths. Of the heat in those grains, tunnelling aside, half is carried below 25 cm⁻¹ and nine tenths below 111, and the lowest three branches carry 78%. Tunnelling isn't calculated again for the mean values without four-phonon scattering and with one isotope of each element, but is held at 3.9 W/(m K).", "By the fitted force constants, the lowest optical mode at Γ is 44 cm⁻¹, with 53% of its kinetic energy on N and 26% on C (23% on C1); and the lowest mode of the waves that double the cell, at q = (0, 1/2, 1), is 22 cm⁻¹, with 38% of its kinetic energy on O, 25% on C (19% on C2), 14% on Fe, 12% on K and 11% on N. Under 40 cm⁻¹ the fit can be off by tens of cm⁻¹, and can hide a weak instability. A mode can be low because its atoms are heavy, so these shares needn't show which atom is held most loosely.", "At 600 K its phonons are strongly damped. Heat then also shifts their frequencies, which is left out, and can change the value by a third or more. The widths and the four-phonon share may be too high, and the conductivity too low, since the crystal has stiff bonds, with phonons up to 2224 cm⁻¹, and where such bonds swing, as in a molecular ion, this method can overstate four-phonon scattering.", "In its harmonic spectrum, by frozen waves, a mode at Γ or on the zone's boundary is too soft, beside the calculation's noise, to be sure of its frequency or that it's real.", "The remaining notes are on the crystal's structure and ground state.", "Its volume ends 7% smaller than in the measured structure from which it began. The calculation leaves out thermal and zero-point expansion."]}, "run_times": {"this_property": ["Drawing of randomly displaced supercells: 2 s on 4 vCPUs (AMD EPYC).", "r²SCAN+rVV10 single point, 54 runs: from 7 s (112 atoms, 2 k-points) to 60 s (140 atoms, 6 k-points) on 16 vCPUs, summing to 18 min.", "r²SCAN DFPT permittivity and Born charges with their ground state (28 atoms, 25 k-points, further k-points of its own for the field's response): 32 s on 16 vCPUs (Intel Xeon).", "phono3py and FourPhonon, phonon Boltzmann transport with three-phonon scattering and randomly sampled four-phonon processes, after a fit of force constants to given forces (28 atoms, 225 three-phonon q-points): 9.6 min on 16 vCPUs (Intel Xeon).", "Together these used 7.6 vCPU-hours."]}}